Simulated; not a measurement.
{"formula": "SrPdO(AsO4)", "space_group": "C2/c", "property": "effective masses", "method": {"name": "r²SCAN without spin–orbit coupling or phonons, as the bare bands' conductivity masses, averaged over each edge's carriers at 300 K", "program": "The DFT code and BoltzTraP2 26.3.1", "known_error": "Our tests don't cover masses that fail their checks, or that are from a gap under 0.1 eV."}, "notes": ["Carrier masses, by BoltzTraP2 on the DFT code's bands in r²SCAN without spin–orbit coupling, whose gap is 0.06 eV. They are averaged over the carriers in all of a band edge's valleys at 300 K, with one relaxation time. Below, k is in the reciprocal axes of the conventional cell. The figures in these notes are only a guide, and aren't given as values.", "Values are capped at 50 mₑ. A heavier mass is only rough, and the interpolation's noise can make it far too light.", "The remaining notes are on the crystal's structure and ground state.", "r²SCAN can choose the wrong magnetic order, or give one to a crystal that really has none."], "caution": "Some of these results are doubtful; see the notes after them.", "structure": {"cell": {"a": 7.273, "b": 9.362, "c": 6.825, "beta": 103.35}, "sites": [["Sr", "4e", 0, 0.3621, 0.25], ["Pd", "4a", 0, 0, 0], ["As", "4e", 0, 0.7132, 0.25], ["O", "4e", 0, 0.0867, 0.25], ["O", "8f", 0.1273, 0.3931, 0.9282], ["O", "8f", 0.1362, 0.1792, 0.636]], "relaxed_in": "r²SCAN", "starting_structure": "a calculated one from the Alexandria database"}, "values": {"electron_mass_mₑ": null, "hole_mass_mₑ": null}, "ground_state": {"method": "r²SCAN", "program": "dft", "energy_above_hull_meV_per_atom": 71, "magnetic_order": "antiferromagnetic"}, "notes_on_the_results": {"notes": ["Electrons, whose edge lies at the zone-boundary point k = (0.5, 0.5, −0.5): 0.24 mₑ along c, 41.0 along b and 71 normal to the bc plane, with a harmonic mean of 0.70. Their density-of-states mass, with all bands and valleys, is 5.70 mₑ. At the edge's own wavevector, the next band of its spin lies 2.40 eV higher. Among the states within 0.1 eV of the edge, that vertical distance falls to about 2.22 eV.", "Holes, whose edge lies at the zone-boundary point k = (0.5, 0.5, 0): 2.90 mₑ at 9° from a, 3.59 along b and 4.37 at 9° from the normal to the ab plane, with a harmonic mean of 3.52. Their density-of-states mass, with all bands and valleys, is 4.02 mₑ. At the edge's own wavevector, the next band of its spin lies 0.32 eV lower. Among the states within 0.1 eV of the edge, that vertical distance falls to about 0.14 eV.", "With a gap under 0.1 eV the masses are unsure, since a slight error in the levels could close it, or change a light mass greatly.", "The remaining notes are on the crystal's structure and ground state.", "In r²SCAN, a gap as narrow as this crystal's is often half the real one, or less."]}, "run_times": {"this_property": ["r²SCAN single point with band energies, 6 runs (16 atoms, 432 k-points, spin-polarised): from 47 s (bands at 1 k-point) to 1.9 min (bands at 320 k-points) on 16 vCPUs (AMD EPYC), summing to 7.1 min.", "BoltzTraP2, band interpolation and Boltzmann transport (16 atoms, 10 bands, 653 irreducible k-points): 15 s on 4 vCPUs (AMD EPYC).", "Together these used 1.9 vCPU-hours."]}}